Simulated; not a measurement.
{"formula": "Na2CdPdF6", "space_group": "P2_1/c", "property": "refractive index and optical absorption", "method": {"name": "r²SCAN by independent particles, moved to HSE06's gap, without excitons, local fields, phonons or spin–orbit coupling", "program": "dft", "known_error": "In our tests on 54 crystals with direct gaps over 1.2 eV, it missed the refractive index measured below the gap by 3% on average, while Abbe numbers were about a quarter too high, and absorption near the edge was often only half the measured."}, "notes": ["If this gap lies between the filled and the empty d levels of Pd, excitations within that shell can absorb light far below it.", "The onsets share the error of HSE06's gap. We have no test on such crystals, and in our tests on nine compounds of Pd, Pt or Ir without moments, none an oxide, fluoride or chloride, HSE06 missed the measured gap by 0.3 eV on average, either way.", "Coordinates of k are in the reciprocal axes of the conventional cell.", "The remaining notes are on the crystal's structure and ground state.", "In our tests on compounds of Rh, Ir, Pd, Pt or Au with oxygen or a halogen, the gap in r²SCAN was typically 30 to 50% narrower than HSE06's, which may itself be too wide."], "caution": "Some of these results are doubtful; see the notes after them.", "values": {"refractive_index_at_long_wavelengths": 1.53, "electronic_permittivity": 2.33, "refractive_index_at_589_nm": 1.54, "refractive_index_at_589_nm_by_polarisation": {"at 50° from a": 1.49, "along b": 1.56, "at 24° from c": 1.58}, "birefringence_at_long_wavelengths": 0.078, "birefringence_at_589_nm": 0.086, "abbe_number": 44, "onset_of_direct_absorption_at_1_per_μm_eV": 3.88, "onset_above_band_gap_eV": 0.01, "onset_of_direct_absorption_at_10_per_μm_eV": 5.67, "direct_absorption_at_589_nm_per_μm": 0, "efficiency_of_an_ideal_solar_cell_0.5_μm_thick_by_direct_absorption_percent": 0.1}, "structure": {"cell": {"a": 5.242, "b": 5.599, "c": 10.892, "beta": 116.38}, "sites": [["Na", "4e", 0.2848, 0.0636, 0.7535], ["Cd", "2a", 0, 0, 0], ["Pd", "2d", 0.5, 0, 0.5], ["F", "4e", 0.0426, 0.091, 0.1958], ["F", "4e", 0.3308, 0.696, 0.0978], ["F", "4e", 0.4132, 0.2175, 0.0831]], "relaxed_in": "r²SCAN", "starting_structure": "a calculated one from the Alexandria database"}, "ground_state": {"method": "r²SCAN", "program": "dft", "energy_above_hull_meV_per_atom": 66, "magnetic_order": "none"}, "notes_on_the_results": {"notes": ["Every transition is moved up by 1.88 eV, which makes the least direct gap 3.88 eV, as in HSE06. That is also its band gap, to within 0.02 eV.", "The transition across r²SCAN's least direct gap, at the zone-boundary point k = (0.5, 0.5, −0.5), is forbidden or nearly so: its Kane energy 2|p|²/m is under 0.01 eV. No transition at that point up to 3.0 eV higher has a mean Kane energy of 1 eV.", "The polarisations' onsets lie close together: their spread, from where one reaches 1 per μm to where all do, is 0.03 eV.", "Up to 11 eV, the mean ε₂, smoothed by 0.1 eV, has 5 peaks, of which the lowest in energy and the most prominent are 0.71 at 5.7 eV, 1.4 at 7.6 eV, 2.7 at 8.5 eV and 1.6 at 10.2 eV.", "Spin–orbit coupling, which is left out, narrows the band gap by 0.06 eV, and may move the onsets by as much."]}, "run_times": {"this_property": ["HSE06 single point with band energies (20 atoms, 36 k-points, bands at 6 k-points): 41 s on 16 vCPUs (Intel Xeon).", "r²SCAN single point with independent-particle optics (20 atoms, 75 k-points, 169 bands, k·p interpolation between the k-points): 2.0 min on 4 vCPUs (Intel Xeon).", "r²SCAN single point with independent-particle optics (20 atoms, 75 k-points, 1 k-point for the optics, 39 empty bands): 47 s on 4 vCPUs (Intel Xeon).", "Together these used 22 vCPU-minutes."]}}